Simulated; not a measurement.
{"step": "SiBrCl2* → SiCl2* + Br*", "face": "HfSi(210)", "about": "Part of a network of reactions for the thermal atomic layer deposition of HfSi on itself. The slab was cut from the crystal at rev-vdW-DF2's lattice (a = 6.878, b = 3.778, c = 5.234 Å), and is 6.0 Å thick, with its lowest 42% of atoms held and Si outermost. In rev-vdW-DF2 it had the lowest surface energy of 39 endings of 9 low-index faces that aren't polar, each in its smallest cell, at chemical potentials midway between those of the film's equilibria with its two neighbouring solids. In rev-vdW-DF2's tests of this slab with Cl, CO and an adatom, a finer k-mesh than the energies' moved an energy of adsorption by up to 0.004 eV (0.2%), a wider cell (where the site was the same) by 0.009 eV (0.5%), and more held layers by 0.07 eV (4.1%), where the percentages are of those energies' mean size.", "method": "Plane-wave PAW DFT in our DFT code. rev-vdW-DF2 made the structures and vibrations, from starts that learned potentials proposed, and r²SCAN+rVV10, optB88-vdW and RPBE are single points on those structures. optB88-vdW is close kin to rev-vdW-DF2, so their agreement shows little, and RPBE has no dispersion, so it binds large fragments too weakly. A star marks what is adsorbed. Each fragment is alone in its cell on a clean face, where a film that grows is crowded and rough. Energies are electronic, with no zero-point energy unless they say so. The slab is Hf24Si24, with its lowest 20 atoms held, in a cell of 1.07 nm² by 22.5 Å, with a dipole correction. Its k-mesh is 2×2 shifted for structures and 3×3 for energies, which are extrapolated from a Gaussian smearing of 0.2 eV. Each energy had a search for lower electronic states. rev-vdW-DF2's also tested for a magnet, and the other methods have spin only where it found one. Wavenumbers are with the slab held still, so by the reduced mass the stretch of a bond to one of its atoms is too low, by up to about half where that atom is much the lighter. Reactants and products are each at their lowest found, and apart, from runs that aren't among those timed here. Atoms count as bonded within 1.22 times the sum of their covalent radii plus 0.1 Å, and hollows of different stacking aren't told apart.", "search": "The learned potential PET-MAD began 18 scans and 40 guesses with the bonds half made, and refined the lowest, which it also tried at 24 other places. Another learned potential climbed from 32 copies of the lowest tops. DFT tried 2 of the lowest paths, and a lower one may exist. Moves between sites and conformers are taken to be faster than the step. One calculator jumped between all these structures, which is the likely cause of any warning on its trajectory's energy.", "known_errors": ["Against 15 barriers of small molecules on Ru, Rh, Ir and NiAl, derived from measurements (three are those of functionals that match molecular beams, one of them RPBE), the mean absolute error was 0.41 eV (46% of the mean size) in rev-vdW-DF2, 0.50 (55%) in r²SCAN+rVV10, 0.35 (39%) in optB88-vdW and 0.16 (18%) in RPBE. On average rev-vdW-DF2 put the 7 from the gas 0.56 eV (77%) too low, the 5 splittings on the surface 0.29 eV (31%) too low and the 3 recombinations 0.28 eV (22%) too high. In rev-vdW-DF2, 29 differences between them of over 0.2 eV (0.87 on average) were 58% off, and 86% had the right sign. So rev-vdW-DF2 missed our pass mark (0.2 eV and 25%, with differences under 50% off and 85% right in sign). RPBE met it. Trends between faces are barely tested. No measured case had a halogen, a precursor or a large ligand, or was on Mo or a silicide.", "A random 162 steps were searched again on PET-MAD alone, about three times as hard and from another seed. In rev-vdW-DF2 its top was over 0.1 eV lower (about 14% of a typical barrier) in 24, and that much higher in 11. Only 10 of the lower ones were converged saddles that lead to the products, and those were at most 0.5 eV lower.", "As a test of the program alone, VASP made r²SCAN+rVV10 single points on the same structures for 1099 steps of smaller fragments without spin. Its barriers differed from our DFT code's by a mean 0.004 eV (0.6% of their mean size), and by at most 0.03."], "outcome": "The top is a saddle that was converged on DFT's forces, with a negative curvature along its mode. DFT relaxations from its two sides gave the structures before and after it. Those could stop at 0.05 eV/Å, so either may be a shelf and no true minimum.", "top_above_the_reactants_eV": {"rev-vdW-DF2": 0.05, "r²SCAN+rVV10": 0.08, "optB88-vdW": 0.04, "RPBE": 0.05, "range": "0.04 eV, of values near zero (0.04 eV without RPBE)"}, "reaction_energy_eV": {"rev-vdW-DF2": -0.3, "r²SCAN+rVV10": -0.27, "optB88-vdW": -0.31, "RPBE": -0.22, "range": "0.09 eV, 33% of their mean size (0.04 eV without RPBE)", "signs": "agree"}, "rates": {"about": "By transition-state theory, at kT/h over the highest in free energy of the top and the two sides, with no tunnelling, diffusion or count of equivalent paths. Where two fragments meet, a constant is per site, and is to be multiplied by both coverages. The adsorbate's atoms vibrate harmonically on a rigid slab, with imaginary modes and those under 50 cm⁻¹ raised to that, which understates the entropy of what is loosely bound.", "°C": [200, 300, 400], "forward": {"rev-vdW-DF2_zero_point_change_to_the_top_eV": -0.01, "rev-vdW-DF2_prefactor_over_the_top_at_300_°C_per_s": "3.6e+12", "log10_rate_constant_per_s": {"rev-vdW-DF2": [12.1, 12.2, 12.2], "r²SCAN+rVV10": [11.8, 11.9, 12.0], "optB88-vdW": [12.2, 12.3, 12.3], "RPBE": [12.1, 12.2, 12.2], "range": [0.4, 0.4, 0.3], "range_without_RPBE": [0.4, 0.4, 0.3]}}, "backward": {"rev-vdW-DF2_zero_point_change_to_the_top_eV": 0.0, "rev-vdW-DF2_prefactor_over_the_top_at_300_°C_per_s": "2.5e+12", "log10_rate_constant_per_s": {"rev-vdW-DF2": [8.6, 9.3, 9.7], "r²SCAN+rVV10": [8.7, 9.3, 9.8], "optB88-vdW": [8.7, 9.3, 9.8], "RPBE": [9.5, 10.0, 10.4], "range": [0.9, 0.7, 0.7], "range_without_RPBE": [0.1, 0.0, 0.1]}}}, "in_rev-vdW-DF2": {"apart": {"SiBrCl2*": "Cl to 1 Hf; Si to 1 Hf; Br to 1 Hf", "Br*": "Br to 1 Hf", "SiCl2*": "Cl to 1 Hf (×2); Si to 3 Hf and 1 Si"}, "along_the_path": {"before": {"eV_against_the_top_on_the_structures_mesh": -0.06, "parting_Si2–Br4_Å": 2.5, "bonded": "Cl to 1 Hf; Si to 1 Hf; Br to 1 Hf"}, "top": {"eV_against_the_top_on_the_structures_mesh": 0.0, "parting_Si2–Br4_Å": 2.98, "bonded": "Cl to 1 Hf; Si to 2 Hf; Br to 1 Hf"}, "after": {"eV_against_the_top_on_the_structures_mesh": -0.19, "parting_Si2–Br4_Å": 4.45, "bonded": "Cl to 1 Hf; Si to 2 Hf and 1 Si; Br to 1 Hf"}}, "at_the_top": {"bonds_to_the_slab_Å": {"Cl1–Hf(s)": [2.64], "Si2–Hf(s)": [2.59, 3.32], "Br4–Hf(s)": [2.64]}, "own_bonds_Å": {"Cl1–Si2": 2.25, "Si2–Cl3": 2.08}, "bader_charge_e": -0.92, "bader_charges_e": {"Cl1": -0.71, "Si2": 1.08, "Cl3": -0.72, "Br4": -0.57}, "work_function_eV": {"clean": 4.4, "with_it": 4.98}, "d_band_centre_of_the_bonded_atoms_when_clean_eV": 1.4, "largest_move_of_a_slab_atom_Å": 0.25, "wavenumbers_cm-1": "74i 38 55 58 86 116 127 168 184 203 338 508", "structure_Å": "Cl1 0.00 0.00 2.22; Si2 2.13 -0.43 1.64; Cl3 3.06 0.23 3.38; Br4 1.86 -3.31 2.38; Hf(s) -0.29 0.76 -0.28; Hf(s) 2.72 -0.59 -0.87; Hf(s) 2.08 -3.84 -0.20"}}, "run_times": ["a search for a fragment's poses with the learned potential PET-MAD (52 atoms): 254 s on 16 vCPUs (AMD EPYC).", "a search for a step's saddles with the learned potential PET-MAD (52 atoms): 484 s on 16 vCPUs (AMD EPYC).", "rev-vdW-DF2 search for a saddle and its ends in our DFT code, with the learned potential PET-MAD choosing the steps (52 atoms): 239 s on 16 vCPUs (AMD EPYC).", "rev-vdW-DF2 relaxation of a slab in our DFT code (48 atoms): 69 s on 16 vCPUs (Intel Xeon).", "rev-vdW-DF2 single point on a slab in our DFT code, with a search for lower electronic states, 3 runs (48 to 52 atoms): 25 to 248 s each on 16 vCPUs (AMD EPYC, Intel Xeon).", "r²SCAN+rVV10 single point on a slab in our DFT code, with a search for lower electronic states, 2 runs (48 to 52 atoms): 90 to 190 s each on 16 vCPUs (AMD EPYC, Intel Xeon).", "optB88-vdW single point on a slab in our DFT code, with a search for lower electronic states, 2 runs (48 to 52 atoms): 38 to 50 s each on 16 vCPUs (AMD EPYC).", "RPBE single point on a slab in our DFT code, with a search for lower electronic states, 2 runs (48 to 52 atoms): 24 to 34 s each on 16 vCPUs (AMD EPYC).", "searches for saddles and their ends with a learned potential, and not DFT (52 atoms): 15 s on one shared H100.", "rev-vdW-DF2 force constants of an adsorbate by finite differences in our DFT code (52 atoms): 1,204 s on 16 vCPUs (Intel Xeon)."]}